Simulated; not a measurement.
{"formula": "Na2Cr3NbSe8", "space_group": "P2/m", "property": "refractive index and optical absorption", "method": {"name": "r²SCAN by independent particles, moved to HSE06's gap, without excitons, local fields, phonons or spin–orbit coupling", "program": "dft", "known_error": "We have no test on magnets, and in our tests on 54 other crystals with direct gaps over 1.2 eV, it missed the refractive index measured below the gap by 3% on average."}, "notes": ["In a magnet one shift for all transitions is crude, and those within an ion's own shell, which colour many such crystals, are missing.", "HSE06 can open a false gap in a magnetic chalcogenide, pnictide or intermetallic compound of V, Cr, Fe, Co or Ni that is really a metal, or make a real gap far too wide: in one of our tests three times the measured one.", "The onsets share the error of HSE06's gap. In our tests on 44 magnetic insulators of 3d metals, HSE06 missed the measured gap, mostly an edge of absorption, by 0.7 eV on average, and was usually too wide.", "The remaining notes are on the crystal's structure and ground state.", "r²SCAN can choose the wrong magnetic order, or give one to a crystal that really has none."], "caution": "Some of these results are doubtful; see the notes after them.", "structure": {"cell": {"a": 6.301, "b": 7.29, "c": 7.136, "beta": 91.07}, "sites": [["Na", "2i", 0, 0.2397, 0], ["Cr", "1g", 0.5, 0, 0.5], ["Cr", "2k", 0, 0.2527, 0.5], ["Nb", "1h", 0.5, 0.5, 0.5], ["Se", "2m", 0.1617, 0, 0.3057], ["Se", "2n", 0.1607, 0.5, 0.2891], ["Se", "4o", 0.3365, 0.2466, 0.7059]], "relaxed_in": "r²SCAN", "starting_structure": "a calculated one, made by putting other elements into a structure from the Materials Project or the Crystallography Open Database and relaxing it with the learned potential PET-OMat"}, "values": {"refractive_index_at_long_wavelengths": 3.58, "electronic_permittivity": 12.8, "refractive_index_at_589_nm": 2.97, "refractive_index_at_589_nm_by_polarisation": {"at 13° from a": 2.94, "at 12° from c": 2.89, "along b": 3.11}, "birefringence_at_long_wavelengths": 1.425, "birefringence_at_589_nm": 0.219, "abbe_number": null, "onset_of_direct_absorption_at_1_per_μm_eV": 0.65, "onset_above_band_gap_eV": 0.03, "onset_of_direct_absorption_at_10_per_μm_eV": 1.04, "direct_absorption_at_589_nm_per_μm": 17, "efficiency_of_an_ideal_solar_cell_0.5_μm_thick_by_direct_absorption_percent": 19.4}, "ground_state": {"method": "r²SCAN", "program": "dft", "energy_above_hull_meV_per_atom": 11, "magnetic_order": "antiferromagnetic"}, "notes_on_the_results": {"notes": ["Every transition is moved up by 0.30 eV, which makes the least direct gap 0.65 eV, as in HSE06. The band gap in HSE06 is 0.62 eV, and without phonons nothing is absorbed between the two.", "The transition across r²SCAN's least direct gap is weak: its Kane energy 2|p|²/m is 0.58 eV, as a mean over polarisations. That is summed over the 2 transitions within about 0.03 eV of the lowest. The first transition at that point whose mean Kane energy is 1 eV or more lies 1.68 eV higher.", "Some polarisation reaches 1 per μm at 0.65 eV, and at 1.51 eV all of them do, a spread of 0.86 eV. The first polarisation lies along b and the last along c, 90° apart.", "Up to 8 eV, the mean ε₂, smoothed by 0.1 eV, has peaks of 9.4 at 1.2 eV, 8.8 at 3.0 eV and 8.4 at 4.4 eV.", "Light of 589 nm lies above the direct gap, so the index there is the real part of a complex one, which we haven't tested and which can change fast with the wavelength. The mean index rises by 0.4279 from 656 to 486 nm, for an Abbe number of 4.6, which doesn't count, since the crystal absorbs at or near those wavelengths.", "Sunlight (AM1.5G) offers 61.7 mA/cm² above the band gap of 0.62 eV, of which a film 500 nm thick on a mirror, with no reflection at its front, absorbs 61.1. With only the radiative loss of a perfect absorber with that gap, a film's efficiency would be 19.4%.", "The remaining notes are on the crystal's structure and ground state.", "Without a U, the gap in r²SCAN of a compound with moments on an open d shell can be several times too narrow."]}, "run_times": {"this_property": ["HSE06 single point with band energies, 2 runs (28 atoms, 12 k-points, bands at 5 k-points, spin-polarised): 77 s to 2.3 min each on 32 vCPUs.", "PBEsol+U single point, 6 runs (28 atoms, 4 k-points, spin-polarised): 22 to 37 s each on 4 vCPUs (Intel Xeon), summing to 3.0 min.", "PBEsol+U search for the lowest filling of the orbitals (28 atoms, 4 k-points, spin-polarised, light settings): 7.7 min on 4 vCPUs (Intel Xeon).", "r²SCAN single point with independent-particle optics (28 atoms, 63 k-points, 362 bands, k·p interpolation between the k-points, spin-polarised): 6.6 min on 16 vCPUs (Intel Xeon).", "r²SCAN single point with independent-particle optics (28 atoms, 63 k-points, 1 k-point for the optics, 75 empty bands, spin-polarised): 2.9 min on 16 vCPUs (Intel Xeon).", "Together these used 5.1 vCPU-hours."]}}